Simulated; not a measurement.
{"formula": "Ca12Al14O33", "space_group": "I-4", "property": "relaxed structure and ground state", "method": {"name": "revPBE", "program": "dft", "in_general": "The crystal is relaxed with density functional theory in a plane-wave PAW code, using revPBE, a GGA functional, with spin. DFT starts from a learned potential's guess (PET-MAD or PET-OMat) where that lies near the starting structure, and from the starting structure too where the guess goes far. A few collinear magnetic orders are tried wherever a moment survives, and the relaxation keeps the starting symmetry unless such an order lowers it. All this is at 0 K, for perfectly ordered crystals, without zero-point energy, spin–orbit coupling, a Hubbard U or long-range dispersion forces.", "caveats": ["The real crystal has an extra oxide ion in a sixth of its cages, at random. This is an ordered model of it."]}, "structure": {"cell": {"a": 12.204, "c": 12.098}, "sites": [["Ca", "4e", 0, 0, 0.3244], ["Ca", "4f", 0, 0.5, 0.5141], ["Ca", "8g", 0.1116, 0.2465, 0.1234], ["Ca", "8g", 0.1356, 0.7532, 0.6236], ["Al", "2a", 0, 0, 0], ["Al", "2c", 0, 0.5, 0.25], ["Al", "8g", 0.0167, 0.7695, 0.8569], ["Al", "8g", 0.0179, 0.73, 0.3927], ["Al", "8g", 0.1258, 0.2504, 0.6257], ["O", "2b", 0, 0, 0.5], ["O", "8g", 0.0351, 0.1926, 0.7232], ["O", "8g", 0.037, 0.3081, 0.5253], ["O", "8g", 0.0576, 0.597, 0.3411], ["O", "8g", 0.0596, 0.8933, 0.9209], ["O", "8g", 0.0669, 0.3175, 0.9362], ["O", "8g", 0.0696, 0.1949, 0.3077], ["O", "8g", 0.1475, 0.7117, 0.8165], ["O", "8g", 0.1533, 0.7797, 0.4269]], "relaxed_in": "revPBE", "starting_structure": "a calculated one from the Alexandria database", "before_relaxation": {"space_group": "I-4", "cell": {"a": 12.117, "c": 12.015}, "sites": [["Ca", "4e", 0, 0, 0.3227], ["Ca", "4f", 0, 0.5, 0.5141], ["Ca", "8g", 0.1116, 0.2468, 0.1232], ["Ca", "8g", 0.1354, 0.7535, 0.6234], ["Al", "2a", 0, 0, 0], ["Al", "2c", 0, 0.5, 0.25], ["Al", "8g", 0.0167, 0.7694, 0.857], ["Al", "8g", 0.0179, 0.7304, 0.3927], ["Al", "8g", 0.1258, 0.2504, 0.6257], ["O", "2b", 0, 0, 0.5], ["O", "8g", 0.0352, 0.1921, 0.7234], ["O", "8g", 0.037, 0.3082, 0.5253], ["O", "8g", 0.0578, 0.5972, 0.3412], ["O", "8g", 0.0599, 0.8933, 0.9209], ["O", "8g", 0.0672, 0.3179, 0.9366], ["O", "8g", 0.0697, 0.1941, 0.3074], ["O", "8g", 0.1475, 0.7116, 0.8161], ["O", "8g", 0.1533, 0.7797, 0.4272]]}}, "values": {"volume_Å3_per_atom": 15.27, "density_g_per_cm3": 2.56, "formation_energy_eV_per_atom": -2.886, "band_gap_eV": 2.15, "least_direct_gap_eV": 2.15, "magnetic_order": "none"}, "notes_on_the_results": {"notes": ["Relaxed Ca₁₂Al₁₄O₃₃: space group I-4, 59 atoms in the primitive cell, 15.27 Å³ per atom, 2.56 g/cm³", "Neighbours: Ca1 has 5 O (1 at 2.12, 2 at 2.46 and 2 at 2.53 Å) [distorted CaO₅ square pyramid]. Ca2, Ca3 and Ca4 have 6 O at 2.34 to 2.58 Å [distorted CaO₆ trigonal prism]. Al1, Al2, Al3, Al4 and Al5 have 4 O at 1.74 to 1.81 Å [AlO₄ tetrahedron, angles 98 to 121°]. O1 has 2 Ca at 2.12 Å (180° apart). O2, O3, O4, O8 and O9 have 2 Al at 1.76 to 1.81 Å (135 to 138° apart) and 2 Ca at 2.39 to 2.58 Å. O5 has 2 Al at 1.77 and 1.78 Å (138° apart) and 1 Ca at 2.34 Å. O6 and O7 have 1 Al at 1.74 to 1.76 Å and 3 Ca at 2.37 to 2.53 Å. The shortest Ca–Al distance is 3.15 Å, Al–Al 3.30 Å and Ca–Ca 3.49 Å.", "Formation energy: −2.886 eV per atom, from fcc Ca (space group Fm-3m), fcc Al (space group Fm-3m) and O₂ molecules.", "Magnetism: no moments survive from a start with parallel spins.", "Band gap (revPBE): 2.15 eV, direct, at Γ."]}, "run_times": {"this_calculation": ["The learned potential PET-MAD, first guess at the structure, which DFT may not use (59 atoms): 22 s on 4 vCPUs (AMD EPYC).", "revPBE single point, 2 runs (59 atoms): 13 s (45 k-points) and 17 s (16 k-points, spin-polarised) on 16 vCPUs.", "revPBE relaxation (59 atoms, 16 k-points, 6 steps): 14 s on 16 vCPUs (AMD EPYC).", "revPBE single point with band energies, 2 runs (59 atoms, 16 k-points): 9 s (bands at 3 k-points) and 16 s (bands at 14 k-points) on 16 vCPUs (AMD EPYC).", "Together these used 20 vCPU-minutes."]}}